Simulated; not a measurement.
{"formula": "V12Al3Sb", "space_group": "Pmmm", "property": "Bader charges", "method": {"name": "r²SCAN, with Bader's analysis of the density", "program": "our DFT code", "known_error": "In our tests on over 100 crystals, our DFT code's and VASP's mean charges of an element differed by 0.01 e in the median, and by about 0.3 e at most, in perchlorates, where our DFT code's match a calculation with all the electrons."}, "notes": ["Sites are numbered by element in the order of the structure's list, and are given only where an element's atoms differ by 0.05 e or more.", "A Bader charge is not an oxidation state: in a salt it's usually smaller, and in an alloy it also counts how the atoms share the space.", "Our own script averages the atoms' charges, and gives any maximum of the density on a bond between two like atoms of a non-metal or metalloid to those atoms.", "Electrons between the atoms, as in an electride, count as an atom's unless the density has a maximum there.", "The values leave out spin–orbit coupling.", "The remaining notes are on the crystal's structure and ground state.", "r²SCAN can give a metal moments that are too large, or that the real one lacks, and can choose the wrong order."], "caution": "The crystal's structure or ground state is in some doubt; see the notes after the results.", "structure": {"cell": {"a": 4.859, "b": 4.823, "c": 9.643}, "sites": [["V", "2i", 0.253, 0, 0], ["V", "2j", 0.2353, 0, 0.5], ["V", "2r", 0, 0.5, 0.1201], ["V", "2r", 0, 0.5, 0.3689], ["V", "4v", 0.5, 0.2441, 0.2438], ["Al", "1f", 0.5, 0.5, 0], ["Al", "2q", 0, 0, 0.2493], ["Sb", "1h", 0.5, 0.5, 0.5]], "relaxed_in": "r²SCAN", "starting_structure": "a calculated one from the Alexandria database"}, "values": {"mean_charges_e": {"V": 0.21, "Al": -0.35, "Sb": -1.42}, "charges_of_unlike_sites_e": {"V1": 0.18, "V2": 0.24, "V3": 0.12, "V4": 0.27, "V5": 0.21, "Al1": -0.46, "Al2": -0.3}, "mean_basin_volumes_Å3": {"V": 13.2, "Al": 14.7, "Sb": 22.8}}, "ground_state": {"method": "r²SCAN", "program": "our DFT code", "energy_above_hull_meV_per_atom": 84, "magnetic_order": "ferrimagnetic", "kind_of_order_is_decided_in_this_method": false}, "notes_on_the_results": {"notes": ["The remaining notes are on the crystal's structure and ground state.", "The magnetic order is undecided, since the lowest states are too close to rank with confidence.", "In its magnetic order, a distortion strains the crystal by up to 0.9% and shifts atoms by up to 0.06 Å, which is averaged out in the structure that is given."]}, "run_times": {"this_property": ["Our DFT code, r²SCAN single point with Bader charges (16 atoms, 384 k-points, spin-polarised): 4.7 min on 16 vCPUs (AMD EPYC)."]}}